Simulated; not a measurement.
{"formula": "Bi2Fe4O9", "space_group": "Pbam", "property": "the gap and the moments in a hybrid functional", "method": {"name": "a hybrid functional, starting from the crystal as relaxed in r²SCAN+U (U = 2.5 eV on Fe)", "program": "dft", "settings": {"hybrid": "r2SCAN0"}, "run_in": "r²SCAN0", "as_run": ["The DFT code calculated the crystal as relaxed in r²SCAN+U, with no atom moved and in its magnetic order, in r²SCAN0, which has 25% exact exchange at every range, with the rest of exchange and correlation from r²SCAN."], "in_general": "Bands and any moments are made self-consistent in the hybrid from the ground state's magnetic order, with atoms held and without spin–orbit coupling. The less a crystal screens, the more exact exchange it needs. In our tests against 125 nonmagnetic solids' measured gaps, HSE06 was mostly nearer where PBE0 gave under 5 eV, which averaged 0.5 too wide. PBE0 was nearer above. Beyond 6.5 eV both fell short. The DFT code gives the levels and the moments, and our own scripts find the band edges among them.", "caveats": ["Spin–orbit coupling, which is left out, may narrow this gap. In our tests on 266 insulators with bismuth, pooled over methods from PBE and r²SCAN to hybrids and G₀W₀, it took 0.45 eV off the gap in the median, and up to 1.7."]}, "notes": ["The DFT code calculated the crystal as relaxed in r²SCAN+U, with no atom moved and in its magnetic order, in r²SCAN0, which has 25% exact exchange at every range, with the rest of exchange and correlation from r²SCAN."], "structure": {"cell": {"a": 8.036, "b": 8.462, "c": 6.036}, "sites": [["Bi", "4g", 0.1796, 0.3245, 0], ["Fe", "4e", 0, 0, 0.2592], ["Fe", "4h", 0.1474, 0.6638, 0.5], ["O", "2d", 0, 0.5, 0.5], ["O", "4g", 0.1503, 0.0692, 0], ["O", "4h", 0.134, 0.0931, 0.5], ["O", "8i", 0.1304, 0.7938, 0.2415]], "relaxed_in": "r²SCAN+U (U = 2.5 eV on Fe)", "starting_structure": "a measured one from the Crystallography Open Database"}, "values": {"band_gap_by_r²SCAN0_in_eV": 5.04}, "notes_on_the_results": {"notes": ["Band gap (r²SCAN0): 5.04 eV, indirect. The least direct gap is 5.07 eV. That is in the zone of the magnetic cell, which is twice as large as the crystal's primitive cell and folds its bands. Spin–orbit coupling, which is left out, may narrow this gap. In our tests on 266 insulators with bismuth, pooled over methods from PBE and r²SCAN to hybrids and G₀W₀, it took 0.45 eV off the gap in the median, and up to 1.7. r²SCAN+U's own gap is 2.60 eV, and its least direct gap is 2.61 eV.", "Moments in r²SCAN0: Fe1 4.08 (3.95 before), Fe2 3.84 (3.69 before), O4 0.03 to 0.18 (0.02 to 0.18 before) μB, with a net moment of 0.00 μB per formula unit."]}, "run_times": {"this_calculation": ["r²SCAN0 single point with band energies (60 atoms, 6 k-points, bands at 4 k-points, spin-polarised): 5.8 min on 32 vCPUs (Intel Xeon)."]}}